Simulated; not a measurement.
{"formula": "K2Sc2SnS6", "space_group": "C2/m", "property": "lattice thermal conductivity", "of": {"temperature_K": 600}, "method": {"name": "the phonons' Boltzmann equation with three-phonon, four-phonon and isotope scattering, and wave-like tunnelling between branches, on forces from r²SCAN+rVV10", "program": "The DFT code, phono3py 4.13 and FourPhonon 1.3, with our own scripts for the force constants", "known_error": "In our test of r²SCAN near 300 K on 7 crystals with such strongly damped phonons, it was typically a factor of 1.4 from the measured value, and mostly too low."}, "notes": ["The crystal is taken as perfectly ordered, and any mixing of its elements on one kind of site, as in a solid solution, would usually lower the conductivity, and greatly if their masses differ widely.", "The conductivity is a mean over directions, for the perfect lattice as it is at 0 K, whether or not that survives to this temperature.", "The force constants were fitted to the forces in 128 randomly displaced supercells, with Born charges found by perturbation theory with r²SCAN.", "The strongest bonds set the cubic forces' share, which says little of a loosely held atom.", "The carriers' medians are weighted by the heat that each mode carries, and that of the free path needn't be the product of the other two. These medians follow whichever modes still carry the heat, so more scattering can raise them.", "The carriers' speed along a direction is only its part that way, and the figures that name no direction are of the mean.", "Branches are counted from the lowest at each wavevector.", "The phonons' mesh has 810 wavevectors, and a listed mode's share of the heat is that of all its equivalent wavevectors together. The modes nearest Γ also stand for the longer waves that the mesh misses, so their shares, and those of the lowest frequencies, depend on the mesh.", "Tunnelling between branches is in the conductivity, and is left out of the shares of the heat and of the medians.", "An element's sites are numbered in the order in which the structure lists them.", "Wavevectors q are in the reciprocal axes of the conventional cell.", "The values leave out spin–orbit coupling.", "The remaining notes are on the crystal's structure and ground state.", "The gap in r²SCAN+rVV10 is typically 20 to 30% too narrow, by our tests."], "caution": "Some of these results are doubtful; see the notes after them.", "values": {"conductivity_W_per_m_K": 1.4, "conductivity_by_axis_W_per_m_K": {"a": 1.8, "b": 1.6, "c": 0.9}, "principal_conductivities_W_per_m_K": [0.8, 1.6, 1.8], "isotopically_pure_conductivity_W_per_m_K": 1.4, "conductivity_in_100_nm_grains_W_per_m_K": 1.2, "conductivity_by_axis_within_one_100_nm_grain_W_per_m_K": {"a": 1.5, "b": 1.4, "c": 0.77}, "frequency_below_which_heat_is_carried_in_100_nm_grains_cm-1": {"50%": 59, "90%": 246}, "percent_of_heat_by_the_lowest_three_branches_in_100_nm_grains": 71, "lattice_thermal_diffusivity_mm2_per_s": 0.85, "isochoric_heat_capacity_MJ_per_m3_K": 1.64, "heat_carriers": {"median_free_path_nm": 11, "median_speed_km_per_s": 2.8, "median_lifetime_ps": 3.4, "percent_of_heat_capacity_that_carries_half_the_heat": 0.95}, "heat_carriers_along_the_best_direction": {"median_speed_km_per_s": 2.3, "median_lifetime_ps": 3.3, "percent_of_heat_capacity_that_carries_half_the_heat": 0.57}, "heat_carriers_along_the_worst_direction": {"median_speed_km_per_s": 1.7, "median_lifetime_ps": 4.5, "percent_of_heat_capacity_that_carries_half_the_heat": 0.43}, "frequency_below_which_heat_is_carried_cm-1": {"50%": 51, "90%": 222}, "percent_of_heat_by_frequency_cm-1": {"0 to 50": 49, "50 to 100": 31, "100 to 150": 7, "150 to 200": 3, "200 to 250": 2, "250 to 300": 5, "over 300": 3}, "percent_of_heat_by_branch": {"1": 21, "2": 25, "3": 30, "4": 2, "5": 2, "6": 1, "7 to 33": 19}, "modes_that_carry_the_most_heat": [{"branch": 3, "at": "q = (1/9, 0, 0)", "equivalent_wavevectors": 2, "frequency_cm-1": 32, "speed_km_per_s": 5.5, "lifetime_ps": 20, "percent_of_heat": 3.8}, {"branch": 3, "at": "q = (0, 1/5, 0)", "equivalent_wavevectors": 2, "frequency_cm-1": 34, "speed_km_per_s": 5.6, "lifetime_ps": 13, "percent_of_heat": 2.9}, {"branch": 3, "at": "q = (1/9, 1/5, −1/9)", "equivalent_wavevectors": 4, "frequency_cm-1": 47, "speed_km_per_s": 5.2, "lifetime_ps": 8.0, "percent_of_heat": 2.3}, {"branch": 2, "at": "q = (1/9, 0, −1/9)", "equivalent_wavevectors": 2, "frequency_cm-1": 19, "speed_km_per_s": 3.0, "lifetime_ps": 37, "percent_of_heat": 2.1}, {"branch": 3, "at": "q = (1/9, 1/5, 0)", "equivalent_wavevectors": 4, "frequency_cm-1": 48, "speed_km_per_s": 5.4, "lifetime_ps": 5.6, "percent_of_heat": 1.8}, {"branch": 3, "at": "q = (0, 0, 1/9)", "equivalent_wavevectors": 2, "frequency_cm-1": 23, "speed_km_per_s": 4.5, "lifetime_ps": 17, "percent_of_heat": 1.8}, {"branch": 1, "at": "q = (0, 1/5, 1/9)", "equivalent_wavevectors": 4, "frequency_cm-1": 23, "speed_km_per_s": 3.4, "lifetime_ps": 13, "percent_of_heat": 1.6}, {"branch": 3, "at": "q = (0, 1/5, 1/9)", "equivalent_wavevectors": 4, "frequency_cm-1": 39, "speed_km_per_s": 5.2, "lifetime_ps": 5.2, "percent_of_heat": 1.5}], "heat_capacity_weighted_anharmonic_linewidth_percent_of_frequency": 4.9, "cubic_forces_at_classical_thermal_displacements_percent_of_harmonic": 28, "four_phonon_percent_of_heat_carrying_phonons_scattering": 10, "tunnelling_percent_of_conductivity": 22}, "structure": {"cell": {"a": 6.482, "b": 11.248, "c": 7.751, "beta": 106.41}, "sites": [["K", "4g", 0, 0.168, 0], ["Sc", "4h", 0, 0.3326, 0.5], ["Sn", "2c", 0, 0, 0.5], ["S", "4i", 0.2644, 0, 0.3093], ["S", "8j", 0.2308, 0.1649, 0.692]], "relaxed_in": "r²SCAN+rVV10", "starting_structure": "a calculated one from the Alexandria database"}, "ground_state": {"method": "r²SCAN+rVV10", "program": "dft", "energy_above_hull_meV_per_atom": 7, "magnetic_order": "none"}, "notes_on_the_results": {"notes": ["The direction of the lowest principal value lies 2° from the normal to a and b.", "The conductivity would be 10% higher without four-phonon scattering, and unchanged in the relaxation-time approximation.", "Our own correction for the longest sound waves, which phono3py's mesh samples poorly, gives 10% of the conductivity.", "The grains' walls are taken to scatter every phonon. The conductivity in grains includes 0.30 W/(m K) of tunnelling, which was calculated again with the walls' scattering added to the modes' widths. The values by axis within one grain include tunnelling.", "Tunnelling isn't calculated again for the mean values without four-phonon scattering and with one isotope of each element, but is held at 0.30 W/(m K).", "By the fitted force constants, the lowest optical mode at Γ is 94 cm⁻¹, moving the atoms mostly along a, with 62% of its kinetic energy on K and 24% on Sn; and the lowest mode of the waves that double the cell, at q = (0, 0, 1/2), is 41 cm⁻¹, moving the atoms mostly along a, with 42% of its kinetic energy on S (27% on S2 and 16% on S1), 37% on Sn and 21% on Sc. A mode can be low because its atoms are heavy, so these shares needn't show which atom is held most loosely.", "At 600 K its phonons are strongly damped. Heat then also shifts their frequencies, which is left out, and can change the value by a third or more.", "A separate calculation of its harmonic spectrum, by frozen waves, found no imaginary mode at its own wavevectors."]}, "run_times": {"this_property": ["Drawing of randomly displaced supercells: 2 s on 4 vCPUs (AMD EPYC).", "r²SCAN+rVV10 single point, 132 runs: from 6 s (44 atoms, 6 k-points) to 39 s (55 atoms, 16 k-points) on 16 vCPUs, summing to 36 min.", "r²SCAN DFPT permittivity and Born charges with their ground state (11 atoms, 80 k-points, further k-points of its own for the field's response): 43 s on 16 vCPUs (Intel Xeon).", "phono3py and FourPhonon, phonon Boltzmann transport with three-phonon scattering and randomly sampled four-phonon processes, after a fit of force constants to given forces (11 atoms, 810 three-phonon q-points): 5.7 min on 16 vCPUs (AMD EPYC).", "Together these used 11 vCPU-hours."]}}